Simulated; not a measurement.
{"step": "Sc(MeCp)3* → Sc(cyclo[C(CH2)CHCHCHCH])(MeCp)2* + H*", "abbreviations": {"MeCp": "methylcyclopentadienyl, C6H7"}, "face": "ScSi(010)", "about": "Part of a network of reactions for the thermal atomic layer deposition of ScSi on itself. The slab was cut from the crystal at rev-vdW-DF2's lattice (a = 3.975, b = 9.870, c = 3.658 Å), and is 7.6 Å thick, with its lowest 50% of atoms held and Sc and Si outermost. In rev-vdW-DF2 it had the lowest surface energy of 26 endings of 9 low-index faces that aren't polar, each in its smallest cell, at chemical potentials midway between those of the film's equilibria with its two neighbouring solids. In rev-vdW-DF2's tests of this slab with Cl, CO and an adatom, a finer k-mesh than the energies' moved an energy of adsorption by up to 0.01 eV (0.6%), a wider cell (where the site was the same) by 0.007 eV (0.3%), and more held layers by 0.02 eV (1.1%), where the percentages are of those energies' mean size. Its low work function can bring the program's warning of density in the vacuum, but 7.5 Å more vacuum moved the energies of HN(CH₃)₂, CH₃ and Br by at most 0.001 eV (0.1% of their binding).", "method": "Plane-wave PAW DFT in our DFT code. rev-vdW-DF2 made the structures and vibrations, from starts that learned potentials proposed, and r²SCAN+rVV10, optB88-vdW and RPBE are single points on those structures. optB88-vdW is close kin to rev-vdW-DF2, so their agreement shows little, and RPBE has no dispersion, so it binds large fragments too weakly. A star marks what is adsorbed. Each fragment is alone in its cell on a clean face, where a film that grows is crowded and rough. Energies are electronic, with no zero-point energy unless they say so. The slab is Sc44Si44, with its lowest 44 atoms held, in a cell of 1.60 nm² by 30 Å, with a dipole correction. Its k-mesh is 2×2 shifted for structures and 2×2 shifted for energies, which are extrapolated from a Gaussian smearing of 0.2 eV. Each energy had a search for lower electronic states. rev-vdW-DF2's also tested for a magnet, and the other methods have spin only where it found one. Wavenumbers are with the slab held still, so by the reduced mass the stretch of a bond to one of its atoms is too low, by up to about half where that atom is much the lighter. Reactants and products are each at their lowest found, and apart, from runs that aren't among those timed here. For a metal complex that any cycle doses, a whole silane, H2, O2, O3 and N2O, that is only among the forms in which it lands from the gas. Free molecules and solids were relaxed in rev-vdW-DF2 too, in cells and meshes of their own, and each method has one cutoff for them and the slab. Atoms count as bonded within 1.22 times the sum of their covalent radii plus 0.1 Å, and hollows of different stacking aren't told apart.", "search": "The learned potential PET-MAD began 18 scans and 40 guesses with the bonds half made, and refined the lowest, which it also tried at 24 other places. Another learned potential climbed from 32 copies of the lowest tops. DFT tried 4 of the lowest paths, and a lower one may exist. Moves between sites and conformers are taken to be faster than the step. One calculator jumped between all these structures, which is the likely cause of any warning on its trajectory's energy.", "known_errors": ["Against 15 barriers of small molecules on Ru, Rh, Ir and NiAl, derived from measurements (three are those of functionals that match molecular beams, one of them RPBE), the mean absolute error was 0.41 eV (46% of the mean size) in rev-vdW-DF2, 0.50 (55%) in r²SCAN+rVV10, 0.35 (39%) in optB88-vdW and 0.16 (18%) in RPBE. On average rev-vdW-DF2 put the 7 from the gas 0.56 eV (77%) too low, the 5 splittings on the surface 0.29 eV (31%) too low and the 3 recombinations 0.28 eV (22%) too high. In rev-vdW-DF2, 29 differences between them of over 0.2 eV (0.87 on average) were 58% off, and 86% had the right sign. So rev-vdW-DF2 missed our pass mark (0.2 eV and 25%, with differences under 50% off and 85% right in sign). RPBE met it. Trends between faces are barely tested. No measured case had a halogen, a precursor or a large ligand, or was on Mo or a silicide.", "In all 26 whole reactions that were checked against tabulated enthalpies (of metal halides, carbonyls and RuO₄), all four methods put the way from the gaseous precursor to the film too far uphill, by a mean 1.6 to 1.9 eV a molecule (47% to 57% of the mean size). Their spread doesn't show this error, and how it's shared among the steps is unknown.", "A random 162 steps were searched again on PET-MAD alone, about three times as hard and from another seed. In rev-vdW-DF2 its top was over 0.1 eV lower (about 14% of a typical barrier) in 24, and that much higher in 11. Only 10 of the lower ones were converged saddles that lead to the products, and those were at most 0.5 eV lower.", "As a test of the program alone, VASP made r²SCAN+rVV10 single points on the same structures for 1099 steps of smaller fragments without spin. Its barriers differed from our DFT code's by a mean 0.004 eV (0.6% of their mean size), and by at most 0.03."], "outcome": "The top is a saddle that was converged on DFT's forces, with a negative curvature along its mode. DFT relaxations from its two sides gave the structures before and after it. Those could stop at 0.05 eV/Å, so either may be a shelf and no true minimum.", "top_above_the_reactants_eV": {"rev-vdW-DF2": 0.87, "r²SCAN+rVV10": 0.96, "optB88-vdW": 0.93, "RPBE": 1.0, "range": "0.13 eV, 14% of their mean size (0.09 eV without RPBE)"}, "top_above_the_free_molecule_eV": {"rev-vdW-DF2": -1.05, "r²SCAN+rVV10": -1.08, "optB88-vdW": -1.17, "RPBE": 1.0, "range": "2.17 eV, 202% of their mean size (0.12 eV without RPBE)", "signs": "differ, but only by RPBE's"}, "reaction_energy_eV": {"rev-vdW-DF2": -1.11, "r²SCAN+rVV10": -1.12, "optB88-vdW": -1.14, "RPBE": -0.58, "range": "0.56 eV, 57% of their mean size (0.03 eV without RPBE)", "signs": "agree"}, "rates": {"about": "By transition-state theory, at kT/h over the highest in free energy of the top and the two sides, with no tunnelling, diffusion or count of equivalent paths. Where two fragments meet, a constant is per site, and is to be multiplied by both coverages. The adsorbate's atoms vibrate harmonically on a rigid slab, with imaginary modes and those under 50 cm⁻¹ raised to that, which understates the entropy of what is loosely bound.", "°C": [200, 300, 400], "forward": {"rev-vdW-DF2_zero_point_change_to_the_top_eV": -0.18, "rev-vdW-DF2_prefactor_over_the_top_at_300_°C_per_s": "2.6e+12", "log10_rate_constant_per_s": {"rev-vdW-DF2": [5.0, 6.3, 7.3], "r²SCAN+rVV10": [4.0, 5.5, 6.6], "optB88-vdW": [4.4, 5.9, 6.9], "RPBE": [3.6, 5.2, 6.3], "range": [1.4, 1.1, 1.0], "range_without_RPBE": [1.0, 0.8, 0.7]}}, "backward": {"rev-vdW-DF2_zero_point_change_to_the_top_eV": -0.03, "rev-vdW-DF2_prefactor_over_the_top_at_300_°C_per_s": "2.1e+13", "log10_rate_constant_per_s": {"rev-vdW-DF2": [-7.5, -3.9, -1.3], "r²SCAN+rVV10": [-8.7, -4.8, -2.1], "optB88-vdW": [-8.4, -4.6, -1.9], "RPBE": [-3.3, -0.3, 1.7], "range": [5.4, 4.5, 3.8], "range_without_RPBE": [1.2, 0.9, 0.8]}}, "from_the_gas": {"about": "Of an ideal gas that is trapped at every collision, and then either leaves or takes this step, on 15 sites a nm².", "collisions_per_site_and_s_at_10_Pa": [4800.0, 4400.0, 4000.0], "log10_chance_per_collision": {"rev-vdW-DF2": [0.0, 0.0, 0.0], "r²SCAN+rVV10": [0.0, 0.0, 0.0], "optB88-vdW": [0.0, 0.0, 0.0], "RPBE": [-16.6, -15.0, -13.8], "range": [16.6, 15.0, 13.8], "range_without_RPBE": [0.0, 0.0, 0.0]}}}, "in_rev-vdW-DF2": {"apart": {"Sc(MeCp)3*": "C to 1 Sc (×6); H to 1 Sc", "Sc(cyclo[C(CH2)CHCHCHCH])(MeCp)2*": "Sc to 3 Sc and 1 Si; C to 1 Sc (×9); H to 1 Sc (×3)", "H*": "H to 2 Sc"}, "along_the_path": {"before": {"eV_against_the_top_on_the_structures_mesh": -0.81, "parting_C15–H17_Å": 1.11, "bonded": "C to 1 Sc (×7); H to 1 Sc"}, "top": {"eV_against_the_top_on_the_structures_mesh": 0.0, "parting_C15–H17_Å": 1.64, "bonded": "C to 1 Sc (×7); H to 1 Sc (×2)"}, "after": {"eV_against_the_top_on_the_structures_mesh": -0.56, "parting_C15–H17_Å": 2.68, "bonded": "C to 1 Sc (×7); H to 2 Sc and 1 Si; H to 1 Sc"}}, "at_the_top": {"bonds_to_the_slab_Å": {"C15–Sc(s)": [2.47], "H17–Sc(s)": [1.98], "C19–Sc(s)": [2.66], "C20–Sc(s)": [2.49], "C22–Sc(s)": [2.48], "C24–Sc(s)": [2.62], "C26–Sc(s)": [2.68], "C39–Sc(s)": [2.56], "H40–Sc(s)": [2.12]}, "own_bonds_Å": {"Sc1–C6": 2.46, "C2–C6": 1.5, "Sc1–C7": 2.45, "C6–C7": 1.43, "Sc1–C9": 2.45, "C7–C9": 1.42, "Sc1–C11": 2.44, "C9–C11": 1.42, "Sc1–C13": 2.44, "C6–C13": 1.43, "C11–C13": 1.43, "C15–C19": 1.46, "Sc1–C20": 2.57, "C19–C20": 1.43, "Sc1–C22": 2.54, "C20–C22": 1.44, "C22–C24": 1.42, "C19–C26": 1.43, "C24–C26": 1.41, "Sc1–C32": 2.51, "C28–C32": 1.5, "Sc1–C33": 2.54, "C32–C33": 1.42, "Sc1–C35": 2.5, "C33–C35": 1.42, "Sc1–C37": 2.42, "C35–C37": 1.41, "Sc1–C39": 2.44, "C32–C39": 1.44, "C37–C39": 1.44}, "bader_charge_e": -1.28, "bader_charges_e": {"Sc1": 1.55, "C2": 0.04, "C6": -0.12, "C7": -0.17, "C9": -0.15, "C11": -0.15, "C13": -0.19, "C15": -0.23, "C19": -0.08, "C20": -0.29, "C22": -0.3, "C24": -0.12, "C26": -0.14, "C28": -0.01, "C32": -0.13, "C33": -0.14, "C35": -0.13, "C37": -0.19, "C39": -0.31}, "work_function_eV": {"clean": 2.94, "with_it": 2.81}, "d_band_centre_of_the_bonded_atoms_when_clean_eV": 1.38, "moment_of_the_cell_μB": 0.62, "largest_move_of_a_slab_atom_Å": 0.35, "wavenumbers_cm-1": "1077i 42 43 52 60 75 79 90 104 112 137 149 156 165 170 177 188 258 259 267 283 306 311 324 332 338 348 357 373 398 558 583 587 593 602 606 609 618 627 629 636 665 709 725 745 760 765 784 803 819 830 831 841 852 862 888 920 927 937 953 961 961 987 1014 1016 1018 1022 1034 1036 1040 1050 1060 1069 1105 1216 1218 1221 1226 1229 1241 1304 1319 1322 1334 1343 1363 1365 1369 1378 1389 1398 1399 1406 1409 1436 1454 1454 1455 1474 1486 2741 2815 2856 2869 2935 2984 3000 3007 3011 3044 3072 3102 3104 3113 3117 3119 3128 3130 3136 3142", "structure_Å": "Sc1 0.00 0.00 4.48; C2 1.12 -0.80 7.75; H3 0.90 -0.73 8.82; H4 1.20 -1.87 7.50; H5 2.12 -0.35 7.59; C6 0.07 -0.11 6.94; C7 -1.18 -0.66 6.52; H8 -1.48 -1.70 6.67; C9 -1.95 0.36 5.92; H10 -2.94 0.25 5.48; C11 -1.18 1.55 5.94; H12 -1.49 2.51 5.52; C13 0.07 1.26 6.56; H14 0.87 1.98 6.76; C15 -4.16 0.58 2.38; H16 -4.97 1.02 2.99; H17 -4.81 1.32 1.06; H18 -4.11 -0.51 2.59; C19 -2.87 1.25 2.52; C20 -1.58 0.63 2.55; H21 -1.43 -0.43 2.39; C22 -0.58 1.67 2.66; H23 0.51 1.57 2.59; C24 -1.26 2.91 2.68; H25 -0.79 3.89 2.77; C26 -2.64 2.66 2.57; H27 -3.43 3.41 2.62; C28 3.25 0.35 2.94; H29 4.03 -0.22 2.37; H30 3.77 0.79 3.80; H31 2.87 1.18 2.31; C32 2.16 -0.59 3.35; C33 2.13 -1.39 4.52; H34 2.85 -1.33 5.33; C35 1.03 -2.28 4.44; H36 0.76 -3.02 5.20; C37 0.34 -2.05 3.23; H38 -0.54 -2.58 2.88; C39 1.05 -1.02 2.53; H40 0.63 -0.35 1.75; Sc(s) -4.36 -0.37 0.11; Sc(s) -1.45 1.78 0.34; Sc(s) 0.98 -1.55 0.03"}}, "notes": ["Sc(MeCp)3* is taken as it lands from the gas, with no full bond from its Sc to the slab. A form with one may be much lower, and may be the one in which it lands on another face.", "Whatever has over nine atoms other than H is in a wider cell than the rest. Each energy is taken against its own cell's clean slab."], "doubts": ["Some of these results are doubtful; see the notes after them."], "notes_on_the_results": {"doubts": ["Sc(cyclo[C(CH2)CHCHCHCH])(MeCp)2* has a ring that lies on the slab, and holds its Sc by only one carbon, so it's well on the way to splitting."]}, "run_times": ["a search for a fragment's poses with the learned potential PET-MAD (128 atoms): 2,081 s on 16 vCPUs (AMD EPYC).", "a search for a step's saddles with the learned potential PET-MAD (128 atoms): 1,991 s on 16 vCPUs (Intel Xeon).", "rev-vdW-DF2 search for a saddle and its ends in our DFT code, with the learned potential PET-MAD choosing the steps, 2 runs (128 atoms): 1,979 to 2,360 s each on 16 vCPUs (AMD EPYC, Intel Xeon).", "rev-vdW-DF2 relaxation of a slab in our DFT code (88 atoms): 95 s on 16 vCPUs (Intel Xeon).", "rev-vdW-DF2 single point on a slab in our DFT code, with a search for lower electronic states, 3 runs (88 to 128 atoms): 86 to 369 s each on 16 vCPUs (AMD EPYC, Intel Xeon).", "r²SCAN+rVV10 single point on a slab in our DFT code, with a search for lower electronic states, 2 runs (88 to 128 atoms): 160 to 300 s each on 16 vCPUs (AMD EPYC).", "optB88-vdW single point on a slab in our DFT code, with a search for lower electronic states, 2 runs (88 to 128 atoms): 41 to 511 s each on 16 vCPUs (AMD EPYC, Intel Xeon).", "RPBE single point on a slab in our DFT code, with a search for lower electronic states, 2 runs (88 to 128 atoms): 87 to 308 s each on 16 vCPUs (Intel Xeon).", "searches for saddles and their ends with a learned potential, and not DFT (128 atoms): 21 s on one shared H100.", "rev-vdW-DF2 force constants of an adsorbate by finite differences in our DFT code, 7 runs (128 atoms): 1,508 to 5,245 s each on 16 vCPUs (AMD EPYC, Intel Xeon)."]}